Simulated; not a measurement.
{"series": "Sc on Ga in GaAs", "what_changes": "the dopant's concentration, and with it the shape of its ordered array", "about": "These values are gathered from the members' own records, and the series may have further members that aren't given here. A pair of members is compared in the methods that have both. The methods disagree on it if two put it in opposite orders, each by more than any stated margin, and it's otherwise too close to tell if one is within that margin. Signs are counted likewise. A percentage is null where the mean size is within the margin. Agreement between methods doesn't show that they're right.", "quantities": [{"quantity": "free electrons for each dopant, with holes negative", "methods_and_checks": ["Plane-wave PAW calculations in VASP 6.6.1 (our patched build) of ordered supercells with the undoped lattice, on r²SCAN's structures (with rVV10 in a layered host), with no spin–orbit coupling. Our own script unfolds their bands onto the host's."], "members": [{"member": "1.56% of the Ga sites (3.4×10²⁰ cm⁻³)", "r²SCAN": 0.0, "TASK": 0.0, "LAK": 0.0}, {"member": "3.12% of the Ga sites (6.9×10²⁰ cm⁻³)", "HSE06": 0.0, "r²SCAN": 0.0, "TASK": 0.0, "LAK": 0.0}, {"member": "6.25% of the Ga sites (1.4×10²¹ cm⁻³)", "HSE06": 0.0, "r²SCAN": 0.0, "TASK": 0.0, "LAK": 0.0}], "agreement": {"margin": 0.15, "all methods": {"on_each_member's_sign": {"agree": 0, "disagree": 0, "too_close_to_tell": 3}, "on_each_pair's_order": {"agree": 0, "disagree": 0, "too_close_to_tell": 3}}, "TASK against r²SCAN": {"on_each_member's_sign": {"agree": 0, "disagree": 0, "too_close_to_tell": 3}, "on_each_pair's_order": {"agree": 0, "disagree": 0, "too_close_to_tell": 3}, "mean_difference": 0.0, "mean_absolute_difference_as_percent_of_the_mean_size": null, "mean_absolute_difference_in_changes_between_members_as_percent_of_their_mean_size": null}, "LAK against r²SCAN": {"on_each_member's_sign": {"agree": 0, "disagree": 0, "too_close_to_tell": 3}, "on_each_pair's_order": {"agree": 0, "disagree": 0, "too_close_to_tell": 3}, "mean_difference": 0.0, "mean_absolute_difference_as_percent_of_the_mean_size": null, "mean_absolute_difference_in_changes_between_members_as_percent_of_their_mean_size": null}, "HSE06 against r²SCAN": {"on_each_member's_sign": {"agree": 0, "disagree": 0, "too_close_to_tell": 2}, "on_each_pair's_order": {"agree": 0, "disagree": 0, "too_close_to_tell": 1}, "mean_difference": 0.0, "mean_absolute_difference_as_percent_of_the_mean_size": null, "mean_absolute_difference_in_changes_between_members_as_percent_of_their_mean_size": null}}}, {"quantity": "the gap between the cell's own filled and empty bands, at the undoped lattice, in eV", "methods_and_checks": ["Plane-wave PAW calculations in VASP 6.6.1 (our patched build) of ordered supercells with the undoped lattice, on r²SCAN's structures (with rVV10 in a layered host), with no spin–orbit coupling. Our own script unfolds their bands onto the host's. It's over the k-points that were run, and counts the dopant's own bands. It's negative where they overlap, and isn't given where the carriers are clearly free or a band is partly filled. "], "members": [{"member": "1.56% of the Ga sites (3.4×10²⁰ cm⁻³)", "r²SCAN": 0.988, "TASK": 1.599, "LAK": 1.47}, {"member": "3.12% of the Ga sites (6.9×10²⁰ cm⁻³)", "HSE06": 1.421, "r²SCAN": 1.047, "TASK": 1.655, "LAK": 1.518}, {"member": "6.25% of the Ga sites (1.4×10²¹ cm⁻³)", "HSE06": 1.591, "r²SCAN": 1.222, "TASK": 1.835, "LAK": 1.673}], "agreement": {"margin": 0.01, "all methods": {"on_each_member's_sign": {"agree": 3, "disagree": 0}, "on_each_pair's_order": {"agree": 3, "disagree": 0}}, "TASK against r²SCAN": {"on_each_member's_sign": {"agree": 3, "disagree": 0}, "on_each_pair's_order": {"agree": 3, "disagree": 0}, "mean_difference": 0.611, "mean_absolute_difference_as_percent_of_the_mean_size": 56.2, "mean_absolute_difference_in_changes_between_members_as_percent_of_their_mean_size": 2.1}, "LAK against r²SCAN": {"on_each_member's_sign": {"agree": 3, "disagree": 0}, "on_each_pair's_order": {"agree": 3, "disagree": 0}, "mean_difference": 0.468, "mean_absolute_difference_as_percent_of_the_mean_size": 43.1, "mean_absolute_difference_in_changes_between_members_as_percent_of_their_mean_size": 13.2}, "HSE06 against r²SCAN": {"on_each_member's_sign": {"agree": 2, "disagree": 0}, "on_each_pair's_order": {"agree": 1, "disagree": 0}, "mean_difference": 0.372, "mean_absolute_difference_as_percent_of_the_mean_size": 32.7, "mean_absolute_difference_in_changes_between_members_as_percent_of_their_mean_size": 2.9}}}, {"quantity": "the change in the gap between the host's band edges, at the undoped lattice, in eV", "methods_and_checks": ["Plane-wave PAW calculations in VASP 6.6.1 (our patched build) of ordered supercells with the undoped lattice, on r²SCAN's structures (with rVV10 in a layered host), with no spin–orbit coupling. Our own script unfolds their bands onto the host's. None of these functionals has the carriers' dynamical screening, which narrows a real doped crystal's gap, and only the hybrid has part of their exchange. The gap's narrowing by carriers missed our check: for Si in β-Ga₂O₃ and Zn in GaAs, HSE06 gave only about 12% of that inferred from measurements, and the meta-GGAs about 5%. For 11 isovalent dopants in tetrahedral hosts and In₂O₃, HSE06's change of gap, with the lattice free, always had the measured sign, and a median error of 0.02 eV, or 18% (15 to 34% in the meta-GGAs). It missed our check on the differences between one host's dopants. The array's shape matters. For 147 dopants in two shapes of cell, scaled to one concentration, r²SCAN's change of gap differed by a median of 0.012 eV (28% of it), and for one in ten by over 0.04 eV, or more than its own size. The edges are the host's own, at Γ and at Γ, and each is the mean of any states that the dopant splits, at one k-point of the cell. Its own states, a split-off one or another valley may lie further into the gap."], "members": [{"member": "1.56% of the Ga sites (3.4×10²⁰ cm⁻³)", "r²SCAN": 0.062, "TASK": 0.057, "LAK": 0.055}, {"member": "3.12% of the Ga sites (6.9×10²⁰ cm⁻³)", "HSE06": 0.117, "r²SCAN": 0.12, "TASK": 0.106, "LAK": 0.104}, {"member": "6.25% of the Ga sites (1.4×10²¹ cm⁻³)", "HSE06": 0.291, "r²SCAN": 0.297, "TASK": 0.298, "LAK": 0.269}], "agreement": {"margin": 0.01, "all methods": {"on_each_member's_sign": {"agree": 3, "disagree": 0}, "on_each_pair's_order": {"agree": 3, "disagree": 0}}, "TASK against r²SCAN": {"on_each_member's_sign": {"agree": 3, "disagree": 0}, "on_each_pair's_order": {"agree": 3, "disagree": 0}, "mean_difference": -0.006, "mean_absolute_difference_as_percent_of_the_mean_size": 4.2, "mean_absolute_difference_in_changes_between_members_as_percent_of_their_mean_size": 6.4}, "LAK against r²SCAN": {"on_each_member's_sign": {"agree": 3, "disagree": 0}, "on_each_pair's_order": {"agree": 3, "disagree": 0}, "mean_difference": -0.017, "mean_absolute_difference_as_percent_of_the_mean_size": 10.6, "mean_absolute_difference_in_changes_between_members_as_percent_of_their_mean_size": 8.9}, "HSE06 against r²SCAN": {"on_each_member's_sign": {"agree": 2, "disagree": 0}, "on_each_pair's_order": {"agree": 1, "disagree": 0}, "mean_difference": -0.0045, "mean_absolute_difference_as_percent_of_the_mean_size": 2.2, "mean_absolute_difference_in_changes_between_members_as_percent_of_their_mean_size": 1.7}}}, {"quantity": "the change in the gap once the lattice is free, in eV", "methods_and_checks": ["Plane-wave PAW calculations in VASP 6.6.1 (our patched build) of ordered supercells with the undoped lattice, on r²SCAN's structures (with rVV10 in a layered host), with no spin–orbit coupling. Our own script unfolds their bands onto the host's. None of these functionals has the carriers' dynamical screening, which narrows a real doped crystal's gap, and only the hybrid has part of their exchange. The gap's narrowing by carriers missed our check: for Si in β-Ga₂O₃ and Zn in GaAs, HSE06 gave only about 12% of that inferred from measurements, and the meta-GGAs about 5%. For 11 isovalent dopants in tetrahedral hosts and In₂O₃, HSE06's change of gap, with the lattice free, always had the measured sign, and a median error of 0.02 eV, or 18% (15 to 34% in the meta-GGAs). It missed our check on the differences between one host's dopants. The array's shape matters. For 147 dopants in two shapes of cell, scaled to one concentration, r²SCAN's change of gap differed by a median of 0.012 eV (28% of it), and for one in ten by over 0.04 eV, or more than its own size. The edges are the host's own, at Γ and at Γ, and each is the mean of any states that the dopant splits, at one k-point of the cell. Its own states, a split-off one or another valley may lie further into the gap. To that is added the undoped host's change of gap, in r²SCAN, under the strain that would free the doped cell."], "members": [{"member": "1.56% of the Ga sites (3.4×10²⁰ cm⁻³)", "r²SCAN": 0.028, "TASK": 0.023, "LAK": 0.021}, {"member": "3.12% of the Ga sites (6.9×10²⁰ cm⁻³)", "HSE06": 0.049, "r²SCAN": 0.052, "TASK": 0.037, "LAK": 0.036}, {"member": "6.25% of the Ga sites (1.4×10²¹ cm⁻³)", "HSE06": 0.154, "r²SCAN": 0.161, "TASK": 0.161, "LAK": 0.133}], "agreement": {"margin": 0.01, "all methods": {"on_each_member's_sign": {"agree": 3, "disagree": 0}, "on_each_pair's_order": {"agree": 3, "disagree": 0}}, "TASK against r²SCAN": {"on_each_member's_sign": {"agree": 3, "disagree": 0}, "on_each_pair's_order": {"agree": 3, "disagree": 0}, "mean_difference": -0.00667, "mean_absolute_difference_as_percent_of_the_mean_size": 8.3, "mean_absolute_difference_in_changes_between_members_as_percent_of_their_mean_size": 11.3}, "LAK against r²SCAN": {"on_each_member's_sign": {"agree": 3, "disagree": 0}, "on_each_pair's_order": {"agree": 3, "disagree": 0}, "mean_difference": -0.017, "mean_absolute_difference_as_percent_of_the_mean_size": 21.2, "mean_absolute_difference_in_changes_between_members_as_percent_of_their_mean_size": 15.8}, "HSE06 against r²SCAN": {"on_each_member's_sign": {"agree": 2, "disagree": 0}, "on_each_pair's_order": {"agree": 1, "disagree": 0}, "mean_difference": -0.005, "mean_absolute_difference_as_percent_of_the_mean_size": 4.7, "mean_absolute_difference_in_changes_between_members_as_percent_of_their_mean_size": 3.7}}}, {"quantity": "the lattice's mean linear strain over the dopants' density, in Å³", "methods_and_checks": ["r²SCAN in VASP 6.6.1 (our patched build): the stress of an ordered supercell, relaxed at the undoped lattice, over the host's stiffness. Against measured lattices, for 17 dopants in Si, Ge, diamond, GaAs, GaSb and two oxides, the median error in the strain over the dopants' density was 0.25 Å³, or 9%, with every sign right, which passed our check. In those oxides, Nb's in SrTiO₃ was 1% too large, and Sn's in In₂O₃ 37% too small. It has no layered host."], "members": [{"member": "1.56% of the Ga sites (3.4×10²⁰ cm⁻³)", "r²SCAN": 4.11}, {"member": "3.12% of the Ga sites (6.9×10²⁰ cm⁻³)", "r²SCAN": 4.13}, {"member": "6.25% of the Ga sites (1.4×10²¹ cm⁻³)", "r²SCAN": 4.14}]}]}